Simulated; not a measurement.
{"formula": "BiGa2S4", "space_group": "P4/nnc", "property": "point defect", "of": {"defect": "O on S's site"}, "method": {"name": "r²SCAN supercell at one k-point, searched from several starting structures in PBEsol, corrected for its size, and set against HSE06's band edges", "program": "VASP 6.6.1, with our DFT code for the band edges and the permittivity, and pydefect 0.10.1 for the correction"}, "notes": ["Charges from +2 to −2 were calculated, in a supercell of 56 atoms whose images lie 10.7 Å apart. There, at one mean-value k-point, away from Γ, VASP relaxed 15 defect structures with PBEsol, and then, with r²SCAN, the best at each charge that the defect held. A relaxation stops, often at its first step in the second functional, once it is predicted to gain under 4 meV more in the first or 8 meV in the second, and that gain is counted. One that runs out of steps may have up to 50 meV left. The size correction (after Kumagai and Oba) uses a static permittivity of 9.1 to 17.3 by axis.", "The remaining notes are on the crystal's structure and ground state.", "Without spin–orbit coupling, the gap in r²SCAN of a compound of Pb, Bi or Po can be far wider than the real one, as it is in PbTe and Bi₂Te₃.", "With spin–orbit coupling a gap in r²SCAN is usually too narrow, so it needn't be nearer the real one than the gap without."], "caution": "Some of these results are doubtful; see the notes after them.", "values": {"host_band_gap_eV": 3.3, "stable_charges": [2, 0], "further_charges_may_be_stable": true, "transition_levels": [{"charges": "+2/0", "above_valence_band_eV": 0.38, "below_conduction_band_eV": 2.92}], "formation_energy_with_fermi_level_at_valence_band_top_eV": {"+2": -0.07, "0": 0.69}, "formation_energy_with_fermi_level_in_mid_gap_eV": 0.69, "growth_for_these_energies": {"favours_the_defect": "most", "chemical_potentials_from_elements_at_0_K_eV": {"O": -2.76, "S": -0.71}, "in_equilibrium_with": ["elemental Bi", "solid Bi₂S₃ from the Materials Project", "solid Ga₂O₃ from the Materials Project"]}}, "structure": {"origin_choice": 2, "cell": {"a": 7.594, "c": 12.113}, "sites": [["Bi", "4e", 0.25, 0.25, 0.1201], ["Ga", "4c", 0.25, 0.75, 0.75], ["Ga", "4d", 0.25, 0.75, 0], ["S", "16k", 0.0891, 0.5903, 0.6252]], "relaxed_in": "r²SCAN", "starting_structure": "a calculated one from the Materials Project"}, "ground_state": {"method": "r²SCAN", "program": "our DFT code", "energy_above_hull_meV_per_atom": 0, "magnetic_order": "none"}, "notes_on_the_results": {"notes": ["Aligned by the mean electrostatic potential, HSE06's valence-band top lies 0.26 eV below r²SCAN's, and its conduction-band bottom 0.16 eV above r²SCAN's, whose gap is 2.88 eV with the supercell's settings. These values leave out spin–orbit coupling, which narrows the ground state's gap by 0.84 eV. Unless it is said below, a deep level stays put while those edges move, so its depth changes by that edge's shift.", "The level (+2/0) takes more than one electron at once, but there the charge +1 lies 0.07 eV higher with its hole self-trapped (and its self-interaction taken out), so near that a negative U isn't shown.", "At a charge of 0, it has 2 Ga at 1.90 Å, where S had 2 Ga at 2.29 Å, and lies 0.7 Å off the site. At a charge of +2, it has 2 Ga at 1.94 Å and 1 Bi at 2.27 Å, where S had 2 Ga at 2.29 Å, and lies 0.7 Å off the site, and one Bi atom has moved 1.2 Å away from the defect's site. At a charge of −2, it has 2 Ga at 1.87 to 2.03 Å and 1 Bi at 2.25 Å, where S had 2 Ga at 2.29 Å, and lies 0.8 Å off the site, and one Ga atom has moved 0.9 Å towards the defect's site.", "The following capture's numbers are only for information, and aren't settled, since the energy of one of its two charges isn't. At a charge of −2 the defect can capture a hole from the valence-band top, which frees 2.67 eV. The atoms then move, by 14.2 amu^½ Å in mass-weighted distance, and give 1.15 eV to phonons, so the emission peaks at 1.52 eV. Of that relaxation, 0.08 eV is the correction for the cell's size, mostly for the ions' polarisation beyond it. The motion and its forces are only those within the cell. By the forces that set off that motion, the phonons' mean energy is 21 meV, and so the Huang–Rhys factor is 56. That makes the band 0.36 eV wide at half its height in the cold, and 0.59 eV at 300 K. The two states' parabolas cross 0.50 eV up, which is the classical barrier to capture without light. Any error in HSE06's gap passes into these energies. This capture is at the level (−1/−2), 2.67 eV above the valence-band top and 0.63 eV below the conduction-band bottom. That isn't among the levels above, since the state at a charge of −1 misses being stable by 0.14 eV where it comes nearest. In that state, with one unpaired electron and 64% of the atoms' spin on one Bi, it has 2 Ga at 1.87 Å, where S had 2 Ga at 2.29 Å, and lies 0.7 Å off the site.", "At a charge of −2, but for the move of the conduction-band bottom to HSE06's, electrons are bound hardly more deeply than in the perfect crystal, if at all, and may lie on the host. So that charge isn't counted. Whether a charge more negative than 0 is stable isn't known, since that turns on an energy that this method can't give.", "These numbers aren't settled, and are only for information. With the Fermi level at the valence-band top, the formation energy came out at 3.64 eV at a charge of −1 and 6.31 eV at −2. Counted from the valence-band top, the runs put the level (0/−2) at 2.81 eV.", "With the Fermi level at the valence-band top, the formation energy is 0.38 eV at a charge of +1. By these runs that charge is never stable.", "O₂ is taken as no richer than at 1000 K and 1 bar, and all else is at 0 K. With the Fermi level less than 0.03 eV above the valence-band top its energy is below zero, so it would form until it had pushed the Fermi level back.", "By this method, the last hole at a charge of +2 is bound hardly more deeply, if at all, than one that traps itself in the perfect crystal, which gains perhaps 0.29 eV with its self-interaction avoided. So it may belong or pass to the host, and that charge may not be stable. An electron that might trap itself beside it wasn't sought. Only the nearest neighbours are listed, so longer bonds may be left out. In such a compound of Bi, HSE06's gap may be too wide as well as too narrow, and the levels' depths err with it. The edges' error also passes into the formation energies of charged states, and of those with a shallow or localised carrier."], "on_the_method": {"known_error": "This sort of defect wasn't checked systematically, but donors' levels deeper than 0.1 eV were 0.4 eV from measured ones on average, and anion vacancies' 0.6 eV; formation energies were 0.5 eV off for Schottky and Frenkel pairs, nearly all in halides, and a like calculation of neutral oxygen vacancies was 0.8 eV off."}}, "run_times": {"this_property": ["Our DFT code, r²SCAN single point (28 atoms, 18 k-points): 13 s on 4 vCPUs (Intel Xeon 6975P-C).", "Our DFT code, HSE06 single point with band energies (28 atoms, 18 k-points, bands at 4 k-points): 2.9 min on 32 vCPUs (AMD EPYC).", "Our DFT code, r²SCAN single point with band energies (28 atoms, 32 k-points, bands at 4 k-points): 20 s on 4 vCPUs (Intel Xeon 6975P-C).", "Our DFT code, r²SCAN DFPT Γ-point phonons, permittivity and Born charges with their ground state (28 atoms, 18 k-points, further k-points of its own for the field's response): 98 s on 16 vCPUs (AMD EPYC).", "pydefect, finite-size charge corrections, 43 runs: 2 to 5 s each on 4 vCPUs, summing to 2.3 min.", "Its runs, timed or not, include those on the perfect crystal, and any on an element, but not those behind its hull of competing phases."]}}